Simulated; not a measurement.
{"formula": "Ca2GaGe3", "space_group": "Cm", "property": "relaxed structure and formation energy", "method": {"name": "r²SCAN", "program": "dft", "known_error": "On alloys and other crystals with few anions or none in our tests, it missed measured formation enthalpies by 0.05 eV per atom and volumes by 1.5% on average. Its competing phases and elements may have used any of our builds. Put on one zero, their energies agreed within 0.13 meV per atom in nine of ten, but about one magnetic run in fifty ended in another state."}, "notes": ["The hull is built from a list of measured and predicted phases of these elements, in the same method. Most of those were relaxed by a learned potential and then loosely by DFT, which in a few left the potential's cell as it was.", "The states at the Fermi level are averaged over about 0.1 eV.", "A label such as Ca1 counts that element's sites, in the structure's order.", "The formation energy is relative to fcc Ca, α-Ga and diamond Ge.", "Our list of phases has no other structure of this formula, so none was compared."], "structure": {"cell": {"a": 11.164, "b": 4.13, "c": 7.103, "beta": 127.23}, "sites": [["Ca", "2a", 0, 0, 0], ["Ca", "2a", 0.1254, 0, 0.6327], ["Ga", "2a", 0.4024, 0, 0.2285], ["Ge", "2a", 0.3963, 0, 0.6028], ["Ge", "2a", 0.7149, 0, 0.4019], ["Ge", "2a", 0.7343, 0, 0.0374]], "relaxed_in": "r²SCAN", "before_relaxation": {"source": "a calculated one from the Alexandria database", "space_group": "Cm", "cell": {"a": 11.199, "b": 4.252, "c": 7.065, "beta": 127.73}, "sites": [["Ca", "2a", 0, 0, 0], ["Ca", "2a", 0.1283, 0, 0.6306], ["Ga", "2a", 0.4031, 0, 0.2234], ["Ge", "2a", 0.4055, 0, 0.6099], ["Ge", "2a", 0.7204, 0, 0.4077], ["Ge", "2a", 0.7289, 0, 0.0317]]}}, "values": {"formation_energy_eV_per_atom": -0.449, "energy_above_hull_meV_per_atom": 140, "cohesive_energy_eV_per_atom": 3.56, "band_gap_eV": 0.0, "states_at_fermi_level_per_eV_per_atom": 0.34, "unenhanced_sommerfeld_coefficient_mJ_per_K2_per_mol_of_atoms": 0.79, "density_g_per_cm3": 4.68, "volume_Å3_per_atom": 21.73, "magnetic_order": "none", "dimensions_of_bonding": 3, "is_polar": true, "nearest_neighbours_Å": {"Ga–Ge": 2.56, "Ge–Ge": 2.63, "Ca–Ge": 3.1}, "neighbours": {"Ca1": "8 Ge at 3.10 to 3.44 Å, 2 Ga at 3.20 Å and 1 Ca at 3.63 Å [1 more Ge at 3.87 Å]", "Ca2": "7 Ge at 3.13 to 3.19 Å, 3 Ga (2 at 3.17 and 1 at 3.41 Å) and 1 Ca at 3.63 Å [2 more Ge at 3.82 Å]", "Ga": "4 Ge (2 at 2.56, 1 at 2.70 and 1 at 2.91 Å) and 5 Ca (2 at 3.17, 2 at 3.20 and 1 at 3.41 Å)", "Ge1": "3 Ge (2 at 2.63 and 1 at 3.11 Å), 1 Ga at 2.70 Å and 5 Ca (2 at 3.10, 1 at 3.16 and 2 at 3.19 Å)", "Ge2": "3 Ge (2 at 2.63 and 1 at 2.73 Å), 1 Ga at 2.91 Å and 5 Ca (2 at 3.14, 2 at 3.15 and 1 at 3.44 Å) [1 more Ca at 3.82 Å]", "Ge3": "2 Ga at 2.56 Å, 2 Ge at 2.73 and 3.11 Å and 5 Ca (3 at 3.13 and 2 at 3.21 Å) [1 more Ca at 3.82 Å]"}, "lowest_mixture_of_other_formulas": [{"formula": "CaGe2", "space_group": "R-3m", "share_of_atoms": 0.5, "formation_energy_eV_per_atom": -0.56, "structure_is_from": "the Materials Project"}, {"formula": "CaGaGe", "space_group": "P6_3/mmc", "share_of_atoms": 0.5, "formation_energy_eV_per_atom": -0.619, "structure_is_from": "the Materials Project"}], "energy_above_that_mixture_meV_per_atom": 140}, "notes_on_the_results": {"notes": ["DFT reaches this structure both by itself and after a learned potential has taken the relaxation's first steps. No distortion of lower symmetry was looked for, except any that an order of spins or orbitals brings, so the crystal may be unstable against one.", "No lower state came from starting with parallel or opposed spins."]}, "run_times": {"relaxation_and_ground_state": ["The learned potential PET-MAD, first guess at the structure, which DFT may not use (6 atoms): 13 s on 4 vCPUs (Intel Xeon).", "r²SCAN single point, 8 runs (6 atoms): from 11 s (300 k-points, light settings) to 33 s (672 k-points) on 4 vCPUs (AMD EPYC), summing to 2.3 min.", "r²SCAN single point, 4 runs (12 atoms, spin-polarised, light settings): from 8 s (120 k-points) to 18 s (150 k-points) on 16 vCPUs (AMD EPYC), summing to 49 s.", "r²SCAN relaxation (6 atoms, 288 k-points, 7 steps): 17 s on 16 vCPUs (AMD EPYC).", "r²SCAN relaxation (6 atoms, 120 k-points, 6 steps): 12 s on 4 vCPUs (AMD EPYC).", "r²SCAN single point with band energies (6 atoms, 360 k-points, bands at 482 k-points): 18 s on 16 vCPUs (AMD EPYC).", "Together these used 33 vCPU-minutes."]}}